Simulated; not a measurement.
{"property": "formation energy and charge levels of a defect in a 2D semiconductor or insulator", "host": "monolayer GaSe (GaSe type)", "formula": "GaSe", "defect": "an adatom of Bi", "symbol": "Bi_ad", "series": ["Adatoms on monolayer GaSe, with what is put in changing", "Monolayers with Bi as an adatom, with the host changing"], "method": "Plane-wave PAW DFT in our DFT code, on a free-standing monolayer that repeats only in its plane, with no symmetry and no vibrations. r²SCAN+rVV10 made 111 rough relaxations in a cell of 48 sites at one k-point, from different sites, remade bonds, random moves and net spins, and from the lowest neutral shapes among 120 relaxations in the learned potential PET-MAD and in another. r²SCAN+rVV10 relaxed the lowest few at each charge in the main cell of 144 sites at Γ, and HSE06, which has no dispersion here, relaxed the lowest few of those, and each charge's shape at the next. r²SCAN+rVV10 also tried HSE06's lowest. rev-vdW-DF2 relaxed only r²SCAN+rVV10's lowest, or failing that HSE06's. Each of these three functionals has its own lattice, which is held. Forces were brought under 0.025 eV/Å. The charges from −2 to +2 were tried. The screened hybrid is a single point on HSE06's structure. It is r²SCAN with a share of exact exchange that follows the sheet's calculated screening, from 13% at short range to 100% at long range. Spin–orbit coupling is only in the values that name it, which are single points with any moment along the normal. Each listed charge's lowest state in the main cell was tested by our DFT code's search for lower electronic states. A charged cell is corrected to a lone defect by our own form of the dielectric-slab correction (after Komsa and others, Phys. Rev. X 4, 031044), with r²SCAN+rVV10's static polarisabilities and the far atoms' potentials.", "lab_check_and_known_error": "This kind missed its lab check for levels, sites and ionisation energies, and passed it for the type of doping. The levels were measured by tunnelling in Mo and W dichalcogenides on substrates, while these sheets are free, and are themselves uncertain by 0.1 to 0.35 eV. With spin–orbit shifts added, HSE06's one-electron levels missed 21 measured depths by 0.30 eV on average (14% of the gap, against a mark of 10%), mostly by being shallower, and ordered 87% of clearly different pairs rightly. Its charge transition levels missed 12 by 0.29 eV (15%), the screened hybrid's by 0.27 (14%), and both ordered only 55% rightly. HSE06 had the measured type of doping in 24 of 26 cases, and the site, shape or spin in 10 of 14, some of them measured on thicker crystals, and two hosts' ionisation energies missed by 3% on average. Before doubtful measurements were set aside those were 25 of 29, 10 of 15 and, for three hosts, 6%. No formation energy was checked against a measurement. In r²SCAN+rVV10, and mostly in Mo and W dichalcogenides, a cell about twice as large moved formation energies and levels by 0.02 eV on average (under 1% of the mean energy or gap), though a shallow carrier's can move by 0.2. In that functional VASP repeated 49 formation energies to 0.02 eV on average (0.7% of their mean size), and 99 levels to under 0.01 eV (0.3% of the gap). In 59 cases from across this kind, a search with three times the starts found an HSE06 state that was over 0.1 eV lower (4% of a typical gap) at 10 of 195 charges, by up to 0.85 eV, though at none in a Mo or W dichalcogenide.", "definitions": "A defect counts as named while its guests stay near their sites and no other atom leaves its own by most of a bond. Other defects of the same atoms, such as swaps, weren't searched in full. Charge transition levels are thermodynamic, between the lowest shapes and spins found at each charge, and include the weakly screened energy of charging a sheet in vacuum. Of the band gaps, only the screened hybrid's and G₀W₀'s have that energy too, so a level just beyond another method's edge (a negative depth) can be inside a free sheet's gap. The screened hybrid's depths can be a few tenths of an eV too large, as its gap is mostly wider than G₀W₀'s and lacks spin–orbit coupling. A substrate or a dielectric would narrow the gap, and make donors and acceptors shallower. A carrier spreads over the cell if its mean weight on the outer half of the atoms is over 60% of that on all. A charge that is only such a carrier isn't counted, and a method that doesn't hold a charge has no value for its levels. A defect that is positive at mid-gap acts as a donor, and one that is negative as an acceptor, while a neutral one may still be a deep trap. There two charges are given where a level lies within 0.1 eV, and a neutral defect's spread carrier counts as given up. The screening length is 2π times the in-plane polarisability. One-electron levels are Kohn–Sham eigenvalues above that method's valence band, aligned by the far atoms with no charge correction. They're among the ten bands on either side of the last filled one, less those that spread over the cell. Without spin or spin–orbit coupling each holds two electrons. HSE06's solid reservoirs have r²SCAN+rVV10's cells, which are scaled to its own minimum unless they hold layers, chains or molecules. In a limit that is rich in one of the host's elements, the monolayer sets the other's, and no further compound is considered. A method in which the monolayer is unstable against its elements has no such limits. Heights count from the bent sheet, and nearest atoms are in Å from the defect's middle, with z along the normal. Moments are Hirshfeld's. A small v is a vacancy.", "notes": ["Bi_ad(+1) ended with other moments in r²SCAN+rVV10 with spin–orbit coupling than it started with.", "Bi_ad(0) is counted, in r²SCAN+rVV10 and the runs that start from it, with another shape. There: One Bi lies 3.13 Å beyond the sheet's outer plane of atoms, in a hollow, with 3 Se at 3.81 Å. No covalent bond's length joins the Bi to the sheet.", "Bi_ad(-1) is counted, in r²SCAN+rVV10 and the runs that start from it, with a net spin of 2 μB and another shape. There: One Bi lies 2.71 Å beyond the sheet's outer plane of atoms, leaning from its nearest atom, with 1 Se at 3.22 Å.", "In the screened hybrid the charge -1 is stable over less than 0.15 eV, which is within the method's error."], "host_values": {"lattice_constants_Å": {"HSE06": [3.776], "r²SCAN+rVV10": [3.751], "rev-vdW-DF2": [3.793]}, "bonds_in_HSE06_Å": {"Ga–Ga": [2.46], "Ga–Se": [2.47]}, "band_gap_eV": {"HSE06": 2.85, "screened hybrid": 3.74, "r²SCAN+rVV10": 2.59, "rev-vdW-DF2": 1.86, "r²SCAN+rVV10 with spin–orbit coupling": 2.57, "G₀W₀ from r²SCAN, on HSE06's structure": 3.68}, "valence_band_from_the_vacuum_eV": {"HSE06": -6.31, "screened hybrid": -6.79, "r²SCAN+rVV10": -6.08, "rev-vdW-DF2": -6.02, "r²SCAN+rVV10 with spin–orbit coupling": -6.06}, "static_screening_length_in_r²SCAN+rVV10_Å": 37.5, "carriers_trapped_by_the_perfect_sheet": {"about": "In the same cells and methods, the sheet with no defect was searched for a pair of holes or of electrons that traps itself, from joined atoms and broken bonds, and in HSE06 for a single carrier, from a few distortions. A positive depth means that they are lower trapped than in the band, and a negative one that the state is metastable. No barrier to trapping was calculated, and none of this was checked against a measurement.", "states": [{"carriers": "two electrons", "structure_in_HSE06": "One Ga lies 0.44 Å inwards and 0.91 Å sideways from a site of Ga, with 2 Ga at 2.42 and 2.65 Å and 2 Se at 2.49 Å. From it, that site's other neighbours are 1 Se at 3.48 Å. One Ga lies 0.45 Å inwards and 0.92 Å sideways from a site of Ga, with 2 Ga at 2.42 and 2.65 Å and 2 Se at 2.48 and 2.50 Å. From it, that site's other neighbours are 1 Se at 3.50 Å. Those two sites are 4.51 Å apart.", "transition": "(0/-2)", "below_the_conduction_band_eV": {"HSE06": -0.55, "screened hybrid": -0.11, "r²SCAN+rVV10": -0.57}}, {"carriers": "a hole", "structure_in_HSE06": "No bond is made or broken. The largest moment is 0.08 μB, on Se.", "transition": "(+1/0)", "above_the_valence_band_eV": {"HSE06": -0.27, "screened hybrid": 0.17}}, {"carriers": "two holes", "structure_in_HSE06": "Of the host's atoms, these have drawn apart: Ga–Ga from 2.46 to 4.26 Å.", "transition": "(+2/0)", "above_the_valence_band_eV": {"HSE06": -0.57, "screened hybrid": -0.21, "r²SCAN+rVV10": -0.91}}]}, "formation_energy_eV_per_formula_unit": {"HSE06": -1.42, "r²SCAN+rVV10": -1.26, "rev-vdW-DF2": -1.06}}, "formation_energy_when_neutral_eV": {"caution": "Some of these results are doubtful; see the notes after them.", "from solid Bi (R-3m)": {"HSE06": 2.26, "r²SCAN+rVV10": 2.31, "rev-vdW-DF2": 2.49}, "notes_on_the_results": {"caution": ["At the charge 0, r²SCAN+rVV10 has another shape or spin than HSE06, and rev-vdW-DF2 starts from that."]}}, "energy_released_as_the_free_neutral_atom_joins_the_sheet_eV": {"HSE06": 0.04, "r²SCAN+rVV10": 0.24, "rev-vdW-DF2": 0.3}, "charge_with_the_Fermi_level_at_mid_gap": {"HSE06": "0", "screened hybrid": "0", "r²SCAN+rVV10": "0", "rev-vdW-DF2": "+1 or 0"}, "charges_stable_within_the_gap": {"HSE06": [1, 0], "screened hybrid": [1, 0, -1]}, "charge_transition_levels": [{"transition": "(+2/+1)", "from_the_vacuum_eV": {"HSE06": -6.84, "screened hybrid": -7.01, "r²SCAN+rVV10": -6.89, "rev-vdW-DF2": -6.65, "r²SCAN+rVV10 with spin–orbit coupling": -7.03}, "above_the_valence_band_eV": {"HSE06": -0.53, "screened hybrid": -0.22, "r²SCAN+rVV10": -0.8, "rev-vdW-DF2": -0.63, "r²SCAN+rVV10 with spin–orbit coupling": -0.97}, "below_the_conduction_band_eV": {"HSE06": 3.37, "screened hybrid": 3.96, "r²SCAN+rVV10": 3.39, "rev-vdW-DF2": 2.5, "r²SCAN+rVV10 with spin–orbit coupling": 3.54}, "notes_on_the_results": {"caution": ["In HSE06 and the screened hybrid the perfect sheet's own level for trapped holes is deeper than this one or within 0.2 eV of it, so in this step the defect holds them little better, if at all."]}}, {"transition": "(+1/0)", "caution": "Some of these results are doubtful; see the notes after them.", "from_the_vacuum_eV": {"HSE06": -5.23, "screened hybrid": -5.32, "r²SCAN+rVV10": -5.22, "rev-vdW-DF2": -5.17, "r²SCAN+rVV10 with spin–orbit coupling": -5.26}, "above_the_valence_band_eV": {"HSE06": 1.08, "screened hybrid": 1.47, "r²SCAN+rVV10": 0.86, "rev-vdW-DF2": 0.85, "r²SCAN+rVV10 with spin–orbit coupling": 0.8}, "below_the_conduction_band_eV": {"HSE06": 1.76, "screened hybrid": 2.27, "r²SCAN+rVV10": 1.73, "rev-vdW-DF2": 1.01, "r²SCAN+rVV10 with spin–orbit coupling": 1.77}, "notes_on_the_results": {"caution": ["At the charge 0, r²SCAN+rVV10 has another shape or spin than HSE06, and rev-vdW-DF2 starts from that."]}}, {"transition": "(0/-1)", "caution": "Some of these results are doubtful; see the notes after them.", "from_the_vacuum_eV": {"HSE06": -3.26, "screened hybrid": -3.14, "r²SCAN+rVV10": -3.24, "r²SCAN+rVV10 with spin–orbit coupling": -3.25}, "above_the_valence_band_eV": {"HSE06": 3.05, "screened hybrid": 3.65, "r²SCAN+rVV10": 2.84, "r²SCAN+rVV10 with spin–orbit coupling": 2.81}, "below_the_conduction_band_eV": {"HSE06": -0.2, "screened hybrid": 0.08, "r²SCAN+rVV10": -0.25, "r²SCAN+rVV10 with spin–orbit coupling": -0.24}, "notes_on_the_results": {"caution": ["In the screened hybrid the perfect sheet's own level for trapped electrons is deeper than this one or within 0.2 eV of it, so in this step the defect holds them little better, if at all. At the charge 0, r²SCAN+rVV10 has another shape or spin than HSE06, and rev-vdW-DF2 starts from that. At the charge -1, r²SCAN+rVV10 has another shape or spin than HSE06, and rev-vdW-DF2 starts from that."]}}, {"transition": "(-1/-2)", "caution": "Some of these results are doubtful; see the notes after them.", "from_the_vacuum_eV": {"HSE06": -2.89, "screened hybrid": -2.95, "r²SCAN+rVV10": -2.89, "r²SCAN+rVV10 with spin–orbit coupling": -2.57}, "above_the_valence_band_eV": {"HSE06": 3.42, "screened hybrid": 3.85, "r²SCAN+rVV10": 3.19, "r²SCAN+rVV10 with spin–orbit coupling": 3.49}, "below_the_conduction_band_eV": {"HSE06": -0.58, "screened hybrid": -0.11, "r²SCAN+rVV10": -0.6, "r²SCAN+rVV10 with spin–orbit coupling": -0.92}, "notes_on_the_results": {"caution": ["In HSE06 and the screened hybrid the perfect sheet's own level for trapped electrons is deeper than this one or within 0.2 eV of it, so in this step the defect holds them little better, if at all. At the charge -1, r²SCAN+rVV10 has another shape or spin than HSE06, and rev-vdW-DF2 starts from that. At the charge -2 the same atoms were 0.8 eV lower as another defect, in r²SCAN+rVV10's rough search, though against the neutral state the counted one then gained most of that in the main cell."]}}], "agreement_of_the_methods": "HSE06, r²SCAN+rVV10 and rev-vdW-DF2 agree on the sign of the formation energy from the elements, and span 0.23 eV, or 9% of the largest. HSE06, screened hybrid, r²SCAN+rVV10 and rev-vdW-DF2 agree on its charge at mid-gap, though a level lies close to there. From the vacuum, the 4 functionals' (+2/+1) levels span 0.36 eV, or 13% of HSE06's gap. From the vacuum, the 4 functionals' (+1/0) levels span 0.15 eV, or 5% of HSE06's gap. From the vacuum, the 3 functionals' (0/-1) levels span 0.12 eV, or 4% of HSE06's gap. From the vacuum, the 3 functionals' (-1/-2) levels span 0.06 eV, or 2% of HSE06's gap.", "states": [{"charge": 2, "method": "HSE06", "net_spin_μB": 1, "structure": "One Bi lies 1.91 Å beyond the sheet's outer plane of atoms, bridging two atoms, with 2 Se at 2.73 Å.", "largest_moments_μB": ["Bi 0.82"], "Bader_charges_e": ["Bi +0.91"], "one_electron_levels_in_the_gap_eV": {"HSE06": ["1.56 (×2): up, empty, 46% on Bi, 29% on Se, 25% on Ga", "1.03: down, empty, 68% on Bi, 19% on Se, 13% on Ga", "1.75: down, empty, 42% on Bi, 29% on Ga, 29% on Se", "1.81: down, empty, 49% on Bi, 26% on Se, 25% on Ga"], "r²SCAN+rVV10 with spin–orbit coupling": ["0.17: empty", "1.15: empty", "1.40: empty", "1.67: empty", "1.72: empty", "2.47 (×2): empty", "2.51: empty"]}, "charge_correction_eV": 3.18, "nearest_atoms": ["Bi 0.00 0.00 4.19", "Se 0.88 1.57 2.15", "Se -0.93 -1.56 2.16", "Ga 1.09 -0.64 0.94", "Se 2.82 -1.64 2.33", "Se -2.89 1.66 2.35"]}, {"charge": 1, "method": "HSE06", "net_spin_μB": 2, "structure": "One Bi lies 2.48 Å beyond the sheet's outer plane of atoms, in line with a site of Se along the normal, with 1 Se at 2.70 Å.", "largest_moments_μB": ["Bi 1.81"], "Bader_charges_e": ["Bi +0.54"], "one_electron_levels_in_the_gap_eV": {"HSE06": ["2.26: up, empty, 43% on Bi, 29% on Ga, 27% on Se", "1.82 (×2): down, empty, 79% on Bi, 13% on Se, 8% on Ga", "2.59: down, empty, 44% on Ga, 30% on Se, 26% on Bi"], "r²SCAN+rVV10 with spin–orbit coupling": ["0.98 (×2): empty", "2.18 (×2): empty"]}, "charge_correction_eV": 0.85, "nearest_atoms": ["Bi 0.00 0.00 4.81", "Se 0.00 -0.01 2.11", "Ga -2.04 1.17 1.16", "Ga 2.05 1.17 1.16", "Ga 0.00 -2.37 1.16"], "next_states_found": [{"higher_by_eV": {"HSE06": 0.38}, "net_spin_μB": 0, "structure": "One Bi lies 2.02 Å beyond the sheet's outer plane of atoms, bridging two atoms, with 2 Se at 2.77 Å."}]}, {"charge": 0, "method": "HSE06", "net_spin_μB": 3, "structure": "One Bi lies 3.57 Å beyond the sheet's outer plane of atoms, in a hollow, with 3 Se at 4.18 Å. No covalent bond's length joins the Bi to the sheet.", "largest_moments_μB": ["Bi 2.84"], "Bader_charges_e": ["Bi +0.03"], "one_electron_levels_in_the_gap_eV": {"HSE06": ["0.55 (×2): up, filled, 94% on Bi, 5% on Se", "0.70: up, filled, 80% on Bi, 14% on Se, 6% on Ga"], "r²SCAN+rVV10 with spin–orbit coupling": ["0.08: filled", "0.61: filled", "1.42: filled", "2.48: empty"]}, "nearest_atoms": ["Bi 0.00 0.00 5.95", "Se 0.00 -2.18 2.38", "Se 1.89 1.10 2.38", "Se -1.89 1.10 2.38", "Ga 1.89 -1.08 1.23", "Ga -1.89 -1.08 1.23", "Ga 0.00 2.19 1.23"], "next_states_found": [{"higher_by_eV": {"HSE06": 0.46}, "net_spin_μB": 1, "structure": "One Bi lies 2.54 Å beyond the sheet's outer plane of atoms, leaning from its nearest atom, with 1 Se at 2.70 Å."}, {"higher_by_eV": {"HSE06": 0.59}, "net_spin_μB": 1, "structure": "One Se lies 0.50 Å outwards and 1.12 Å sideways from a site of Se, with 2 Ga at 2.48 Å and 1 Bi at 2.63 Å. From it, that site's other neighbours are 1 Ga at 3.71 Å. One Bi lies 1.55 Å outwards and 1.28 Å sideways from a site of Se, with 1 Se at 2.63 Å and 1 Ga at 2.69 Å. The sheet bends by 0.2 Å across the cell."}]}, {"charge": -1, "method": "HSE06", "net_spin_μB": 0, "structure": "One Se lies 0.49 Å outwards and 1.10 Å sideways from a site of Se, with 2 Ga at 2.44 Å and 1 Bi at 2.65 Å. From it, that site's other neighbours are 1 Ga at 3.56 Å. One Bi lies 1.59 Å outwards and 1.33 Å sideways from a site of Se, with 1 Ga at 2.65 Å and 1 Se at 2.65 Å. The sheet bends by 0.3 Å across the cell.", "Bader_charges_e": ["Se -0.72", "Bi +0.05"], "one_electron_levels_in_the_gap_eV": {"HSE06": ["0.06: filled, 64% on Se, 36% on Ga", "0.09: filled, 65% on Se, 35% on Ga", "0.73: filled, 39% on Se, 35% on Ga, 26% on Bi", "1.92: filled, 61% on Bi, 21% on Se, 18% on Ga"], "r²SCAN+rVV10 with spin–orbit coupling": ["0.00: filled", "0.56: filled", "1.19: filled", "1.90: filled", "2.17: filled", "2.47: empty"]}, "charge_correction_eV": 0.74, "nearest_atoms": ["Se -0.21 1.14 3.08", "Bi 0.37 -1.18 4.21", "Ga -0.07 -2.18 1.78", "Ga 1.68 1.29 1.54", "Ga -2.08 1.26 1.52", "Se -2.16 3.56 2.44", "Se 1.84 3.59 2.46", "Se 1.89 -3.58 2.48", "Se 3.53 0.02 2.60", "Se -2.14 -3.43 2.51", "Ga -0.15 4.50 1.33", "Se -3.95 0.04 2.56", "Ga -0.14 -2.12 -0.74"], "next_states_found": [{"higher_by_eV": {"HSE06": 0.05}, "net_spin_μB": 0, "structure": "One Se lies 1.42 Å outwards and 1.13 Å sideways from a site of Se, with 1 Ga at 2.41 Å and 1 Bi at 2.62 Å. From it, that site's other neighbours are 2 Ga at 3.70 and 3.96 Å. One Bi lies 1.28 Å beyond the sheet's outer plane of atoms, in a hollow, with 2 Se at 2.62 and 2.78 Å and 1 Ga at 2.67 Å. Of the host's atoms, these have drawn together: Ga–Ga from 3.78 to 2.56 Å. Of the host's atoms, these have drawn apart: Ga–Se from 2.47 to 4.05 Å. The sheet bends by 0.2 Å across the cell."}, {"higher_by_eV": {"HSE06": 0.13}, "net_spin_μB": 2, "structure": "One Bi lies 2.81 Å beyond the sheet's outer plane of atoms, leaning from its nearest atom, with 1 Se at 3.19 Å."}]}, {"charge": -2, "method": "HSE06", "net_spin_μB": 1, "structure": "One Se lies 1.35 Å outwards and 1.30 Å sideways from a site of Se, with 1 Ga at 2.40 Å and 1 Bi at 2.64 Å. From it, that site's other neighbours are 2 Ga at 3.56 and 3.64 Å. One Bi lies 1.50 Å beyond the sheet's outer plane of atoms, bridging two atoms, with 2 Se at 2.64 and 3.07 Å and 1 Ga at 2.69 Å. Of the host's atoms, these have drawn together: Ga–Ga from 3.78 to 2.58 Å. Of the host's atoms, these have drawn apart: Ga–Se from 2.47 to 3.72 Å. The sheet bends by 0.3 Å across the cell.", "largest_moments_μB": ["Bi 0.64", "Se 0.07", "Se 0.06"], "Bader_charges_e": ["Se -0.73", "Bi +0.30"], "one_electron_levels_in_the_gap_eV": {"HSE06": ["0.06: up, filled, 64% on Se, 33% on Ga", "0.18: up, filled, 64% on Se, 36% on Ga", "0.21: up, filled, 64% on Se, 34% on Ga", "0.71: up, filled, 58% on Se, 30% on Ga, 12% on Bi", "1.11: up, filled, 54% on Ga, 34% on Se, 12% on Bi", "1.68: up, filled, 51% on Bi, 34% on Se, 16% on Ga", "0.03: down, filled, 65% on Se, 27% on Ga, 8% on Bi", "0.10: down, filled, 65% on Se, 31% on Ga", "0.19: down, filled, 64% on Se, 35% on Ga", "0.24: down, filled, 65% on Se, 32% on Ga", "0.77: down, filled, 58% on Se, 33% on Ga, 9% on Bi", "1.17: down, filled, 52% on Ga, 34% on Se, 14% on Bi", "2.82: down, empty, 36% on Ga, 35% on Se, 29% on Bi"], "r²SCAN+rVV10 with spin–orbit coupling": ["0.04 (×2): filled", "0.10 (×2): filled", "0.19 (×2): filled", "0.23 (×2): filled", "0.73 (×2): filled", "1.05 (×2): filled", "1.71: filled", "2.37: empty"]}, "charge_correction_eV": 2.98, "nearest_atoms": ["Se -0.20 1.27 3.94", "Bi -0.14 -1.36 4.12", "Ga 0.79 -1.32 1.59", "Ga -1.45 1.28 1.89", "Ga 2.16 0.84 1.30", "Se -1.94 -3.51 2.87", "Se -1.68 3.70 2.44", "Se 2.18 3.20 2.37", "Se 2.41 -3.18 2.41", "Ga -1.36 1.15 -0.68", "Se -3.53 0.08 2.63", "Ga 0.37 -1.98 -0.80"], "next_states_found": [{"higher_by_eV": {"HSE06": 0.39}, "net_spin_μB": 1, "structure": "One Se lies 0.82 Å outwards and 1.18 Å sideways from a site of Se, with 2 Ga at 2.46 and 2.53 Å and 1 Bi at 2.65 Å. From it, that site's other neighbours are 1 Ga at 3.54 Å. One Bi lies 1.64 Å beyond the sheet's outer plane of atoms, bridging two atoms, with 2 Se at 2.65 and 3.18 Å and 1 Ga at 2.71 Å. Around a taken site of Se, Ga–Ga has closed from 3.78 to 3.15 Å. The sheet bends by 0.3 Å across the cell."}]}], "lowest_neutral_shapes_of_the_search": [{"method": "r²SCAN+rVV10, roughly, in the small cell", "above_the_lowest_eV": 0.0, "net_spin_μB": 3, "structure": "One Bi lies 3.15 Å beyond the sheet's outer plane of atoms, in a hollow, with 3 Se at 3.82 and 3.84 (×2) Å. No covalent bond's length joins the Bi to the sheet."}, {"method": "r²SCAN+rVV10, roughly, in the small cell", "above_the_lowest_eV": 0.46, "net_spin_μB": 1, "structure": "One Bi lies 2.51 Å beyond the sheet's outer plane of atoms, in line with a site of Se along the normal, with 1 Se at 2.69 Å."}, {"method": "r²SCAN+rVV10, roughly, in the small cell", "above_the_lowest_eV": 0.54, "net_spin_μB": 1, "structure": "One Bi lies 3.08 Å beyond the sheet's outer plane of atoms, in line with a site of Ga along the normal, with 3 Se at 3.75 and 3.79 (×2) Å. No covalent bond's length joins the Bi to the sheet."}, {"method": "r²SCAN+rVV10, roughly, in the small cell", "above_the_lowest_eV": 0.54, "net_spin_μB": 1, "structure": "One Bi lies 3.08 Å beyond the sheet's outer plane of atoms, bridging two atoms, with 2 Se at 3.66 Å. No covalent bond's length joins the Bi to the sheet."}], "run_times": ["r²SCAN+rVV10 single point in our DFT code (48 atoms): 17 s on 4 vCPUs (AMD EPYC).", "r²SCAN+rVV10 rough relaxations of the search, up to eight in turn, in our DFT code, 22 runs (49 atoms): 185 to 8,103 s each on 4 vCPUs (AMD EPYC, Intel Xeon).", "relaxations with a learned potential, and not DFT (49 atoms): 7 s on one shared H100.", "relaxations with the learned potential PET-MAD, and not DFT (49 atoms): 65 s on 16 vCPUs (Intel Xeon).", "r²SCAN+rVV10 single point in our DFT code, 7 runs (144 to 145 atoms): 64 to 360 s each on 16 vCPUs (AMD EPYC, Intel Xeon).", "r²SCAN+rVV10 relaxation in our DFT code, 11 runs (145 atoms): 227 to 3,273 s each on 16 vCPUs (AMD EPYC, Intel Xeon).", "HSE06 single point in our DFT code (144 atoms): 14 s on one H200.", "HSE06 relaxation in our DFT code, 5 runs (145 atoms): 475 to 1,175 s each on 16 vCPUs (AMD EPYC, AMD EPYC 9755).", "HSE06 relaxation in our DFT code, 11 runs (145 atoms): 22 to 50 s each on one H100.", "HSE06 search for a lower electronic state in our DFT code, 6 runs (145 atoms): 42 to 58 s each on one H100.", "r²SCAN+rVV10 search for a lower electronic state in our DFT code, 6 runs (145 atoms): 296 to 1,181 s each on 16 vCPUs (AMD EPYC, Intel Xeon).", "screened hybrid single point in our DFT code (144 atoms): 48 s on one H200.", "screened hybrid single point with a search for a lower electronic state in our DFT code, 5 runs (145 atoms): 90 to 157 s each on one H100.", "rev-vdW-DF2 single point in our DFT code (144 atoms): 47 s on 16 vCPUs (AMD EPYC).", "rev-vdW-DF2 relaxation with a search for a lower electronic state in our DFT code, 5 runs (145 atoms): 292 to 693 s each on 16 vCPUs (AMD EPYC, Intel Xeon).", "r²SCAN+rVV10 spin–orbit single point in our DFT code (144 atoms): 16 s on one H200.", "r²SCAN+rVV10 spin–orbit single point with a search for a lower electronic state in our DFT code, 5 runs (145 atoms): 46 to 111 s each on one H100."]}